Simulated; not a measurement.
{"formula": "CsBiBr4", "space_group": "P2_1/c", "property": "relaxed structure and formation energy", "method": {"name": "r²SCAN+rVV10", "program": "dft", "known_error": "On compounds with a large volume per atom in our tests, it missed measured formation enthalpies by 0.06 eV per atom and volumes by 1.7% on average. Its competing phases and elements may have used any of our builds. Put on one zero, their energies agreed within 0.13 meV per atom in nine of ten, but about one magnetic run in fifty ended in another state."}, "notes": ["The values with spin–orbit coupling rest on a further run, with no atom moved. All the others leave it out. In our tests on four compounds of Pb, formation energies lay 0.12 eV per atom below measured enthalpies on average without the coupling, and 0.03 below with it.", "The hull is built from a list of measured and predicted phases of these elements, in the same method. Most of those were relaxed by a learned potential and then loosely by DFT, which in a few left the potential's cell as it was.", "Without spin–orbit coupling, which lowers free atoms of Tl, Pb, Bi and Po, the cohesive energy is too high.", "A label such as Br1 counts that element's sites, in the structure's order.", "The formation energy is relative to bcc Cs, rhombohedral Bi and solid Br₂.", "Our list of phases has no other structure of this formula, so none was compared.", "Without spin–orbit coupling, the gap in r²SCAN+rVV10 of a compound of Pb, Bi or Po can be far wider than the real one, as it is in PbTe and Bi₂Te₃.", "With spin–orbit coupling a gap in r²SCAN+rVV10 is usually too narrow, so it needn't be nearer the real one than the gap without."], "caution": "Some of these results are doubtful; see the notes after them.", "values": {"formation_energy_eV_per_atom": -1.247, "energy_above_hull_meV_per_atom": 44, "cohesive_energy_eV_per_atom": 2.79, "band_gap_eV": 1.81, "gap_is_direct": false, "least_direct_gap_eV": 1.84, "density_g_per_cm3": 4.76, "volume_Å3_per_atom": 38.42, "magnetic_order": "none", "formation_energy_with_spin_orbit_eV_per_atom": -1.189, "band_gap_with_spin_orbit_eV": 1.35, "least_direct_gap_with_spin_orbit_eV": 1.37, "dimensions_of_bonding": 3, "is_polar": false, "nearest_neighbours_Å": {"Bi–Br": 2.7, "Cs–Br": 3.57}, "neighbours": {"Cs": "10 Br at 3.57 to 4.28 Å [1 more Br at 4.47 Å]", "Bi": "6 Br at 2.70 to 3.00 Å [BiBr₆ octahedron, uneven bonds, angles 82 to 98°]", "Br1": "1 Bi at 2.70 Å and 3 Cs (1 at 3.81, 1 at 3.85 and 1 at 4.10 Å)", "Br2": "1 Bi at 2.70 Å and 2 Cs at 3.57 and 3.65 Å", "Br3": "2 Bi at 2.87 and 3.00 Å (165° apart) and 3 Cs (1 at 3.85, 1 at 4.15 and 1 at 4.28 Å)", "Br4": "2 Bi at 2.98 and 2.99 Å (151° apart) and 2 Cs at 3.74 and 3.80 Å"}, "lowest_mixture_of_other_formulas": [{"formula": "Cs3Bi2Br9", "space_group": "P6_3/mmc", "share_of_atoms": 0.778, "formation_energy_eV_per_atom": -1.427, "structure_is_by_analogy": true}, {"formula": "BiBr3", "space_group": "R-3", "share_of_atoms": 0.222, "formation_energy_eV_per_atom": -0.814, "structure_is_by_analogy": true}], "energy_above_that_mixture_meV_per_atom": 44}, "structure": {"cell": {"a": 10.563, "b": 7.856, "c": 11.62, "beta": 107.01}, "sites": [["Cs", "4e", 0.2507, 0.2463, 0.4348], ["Bi", "4e", 0.2903, 0.7382, 0.2001], ["Br", "4e", 0.086, 0.518, 0.1597], ["Br", "4e", 0.1366, 0.4804, 0.6484], ["Br", "4e", 0.3254, 0.7341, 0.9535], ["Br", "4e", 0.4496, 0.0814, 0.7422]], "relaxed_in": "r²SCAN+rVV10", "before_relaxation": {"source": "a calculated one from the Alexandria database", "space_group": "P2_1/c", "cell": {"a": 11.009, "b": 8.507, "c": 11.441, "beta": 102.8}, "sites": [["Cs", "4e", 0.2049, 0.2337, 0.417], ["Bi", "4e", 0.3161, 0.7285, 0.1959], ["Br", "4e", 0.112, 0.5308, 0.1699], ["Br", "4e", 0.1564, 0.5209, 0.6386], ["Br", "4e", 0.342, 0.6719, 0.9601], ["Br", "4e", 0.4562, 0.0712, 0.7802]]}}, "notes_on_the_results": {"notes": ["DFT reaches this structure both by itself and after a learned potential has taken the relaxation's first steps. No distortion of lower symmetry was looked for, except any that an order of spins or orbitals brings, so the crystal may be unstable against one.", "The crystal's relaxation moved far from the starting structure.", "Through its 6 Br, Bi shares corners with 4 Bi (Bi–Br–Bi 151 to 165°). That count leaves out Cs.", "The Cs₃Bi₂Br₉ in the mixture lies 4 meV per atom below a measured form, which is in space group P-3m1 (COD 2106376).", "No moments survive from a start with parallel spins.", "The band gap is indirect, from a point near k = (0.13, 0.22, −0.03) to the zone-boundary point k = (0.5, 0, 0). At their nearest, the two edges' k-points lie 0.29 Å⁻¹ apart. The least direct gap lies at Γ. Here k is in the reciprocal axes of the conventional cell."]}, "run_times": {"relaxation_and_ground_state": ["The learned potential PET-MAD, first guess at the structure, which DFT may not use (24 atoms): 14 s on 4 vCPUs (AMD EPYC).", "r²SCAN+rVV10 single point, 3 runs (24 atoms): from 23 s (8 k-points) to 40 s (12 k-points, spin-polarised) on 4 vCPUs, summing to 88 s.", "r²SCAN+rVV10 relaxation, 2 runs (24 atoms): 29 s (12 k-points, 10 steps) and 47 s (48 k-points, 2 steps) on 16 vCPUs.", "r²SCAN+rVV10 relaxation, 2 runs (24 atoms, 8 k-points): 39 s (9 steps) and 39 s (2 steps) on 4 vCPUs (Intel Xeon).", "r²SCAN+rVV10 single point with band energies, 2 runs (24 atoms, 12 k-points): 51 s (bands at 50 k-points) and 71 s (bands at 26 k-points) on 4 vCPUs (Intel Xeon).", "r²SCAN+rVV10+SOC single point with band energies (24 atoms, 8 k-points, bands at 11 k-points): 4 s on one H100 GPU.", "r²SCAN+rVV10+SOC single point with band energies (24 atoms, 8 k-points, with a search for the band edges over many further k-points): 30 s on 16 vCPUs (AMD EPYC).", "Together these used 48 vCPU-minutes and 4 s of an H100."]}}